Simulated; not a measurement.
{"formula": "Tl2TeCl6", "space_group": "Fm-3m", "property": "lattice thermal conductivity", "of": {"temperature_K": 300}, "method": {"name": "harmonic phonons by finite displacements in r²SCAN+rVV10", "program": "Our DFT code for the forces and phonopy 4.13 for the interpolation, with our own scripts for the force constants and sums", "known_error": "In our tests of r²SCAN, 11 of 136 crystals with a measured structure had an imaginary mode, and in 7 crystals whose lowest mode was at 20i to 73i cm⁻¹, VASP's lay within 9 cm⁻¹ of it."}, "notes": ["The vibrations are calculated without spin–orbit coupling, which can shift them with such heavy atoms.", "The remaining notes are on the crystal's structure and ground state.", "Without spin–orbit coupling, the gap in r²SCAN+rVV10 of a halide of Tl or Pb is typically about 10% too narrow."], "caution": "Some of these results are doubtful; see the notes after them.", "structure": {"cell": {"a": 10.003}, "sites": [["Tl", "8c", 0.25, 0.25, 0.25], ["Te", "4a", 0, 0, 0], ["Cl", "24e", 0.2537, 0, 0]], "relaxed_in": "r²SCAN+rVV10", "starting_structure": "a measured one from the Crystallography Open Database"}, "values": {"conductivity_W_per_m_K": null}, "ground_state": {"method": "r²SCAN+rVV10", "program": "our DFT code", "energy_above_hull_meV_per_atom": 0, "magnetic_order": "none"}, "notes_on_the_results": {"notes": ["No conductivity was calculated, since the Boltzmann equation needs every phonon to be real.", "There are imaginary modes at 3 of the 6 wavevectors that were calculated. The lowest calculated mode is 34i cm⁻¹ at Γ. It has 100% of its kinetic energy on Cl. Cl moves furthest. So the crystal would distort at 0 K, unless zero-point motion prevents it. Heat can make such a structure stable, which harmonic phonons can't show."]}, "run_times": {"this_property": ["Our DFT code, r²SCAN+rVV10 single point, 5 runs (9 atoms, 4×4×4 k-mesh): 9 to 18 s each on 4 vCPUs (AMD EPYC), summing to 80 s.", "Our DFT code, r²SCAN+rVV10 single point, 18 runs: from 10 s (18 atoms, 32 k-points) to 29 s (36 atoms, 16 k-points) on 16 vCPUs (AMD EPYC), summing to 5.7 min.", "Our DFT code, r²SCAN DFPT permittivity and Born charges with their ground state (9 atoms, 4×4×4 k-mesh, further k-points of its own for the field's response): 19 s on 4 vCPUs (AMD EPYC).", "phonopy, phonon spectrum and thermal properties from given force constants (9 atoms): 2 s on 4 vCPUs (AMD EPYC).", "phonopy, phonon density of states from given force constants (9 atoms): 3 s on 4 vCPUs (AMD EPYC).", "Together these used 98 vCPU-minutes."]}}